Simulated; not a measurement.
{"formula": "AgFeSe2", "space_group": "I-42d", "property": "the paramagnet's gap, local moment and mass enhancement, from its frontier d bands alone", "method": {"name": "DMFT on the frontier bands, starting from the crystal as relaxed in r²SCAN", "program": "w2dynamics 1.1.5; Quantum ESPRESSO 7.5; our DFT code; TRIQS 4.0.2", "settings": {"bands": "r2scan", "kelvin": 600}, "run_in": "r²SCAN+DMFT on the frontier bands at 600 K", "by_quantity": ["band gap: r²SCAN+DMFT on the frontier bands at 600 K, paramagnetic"], "in_general": "Dynamical mean-field theory, by quantum Monte Carlo without magnetic order, on only the r²SCAN d bands at the Fermi level, which must stand apart. U and J come from the constrained RPA, raised by 15% (PBEsol's by 30%) where only some d orbitals count. Only density–density terms are kept. Correlations between atoms, spin–orbit coupling and other bands, which may narrow a gap, are left out. Quantum ESPRESSO gives the bands, our DFT code U and J, w2dynamics the impurity's solution, and TRIQS the lattice sums. Our own scripts choose the bands, run the loop, fit the self-energy, and derive gaps, masses and γ.", "caveats": ["The gap is found from a self-energy that is continued from imaginary frequencies, so gaps that differ by under about 0.4 eV may differ only by noise.", "Whether and by how much the calculated U and J are raised was chosen here to suit measured gaps and heat capacities, perhaps including this crystal's."]}, "structure": {"cell": {"a": 5.924, "c": 10.952}, "sites": [["Ag", "4a", 0, 0, 0], ["Fe", "4b", 0, 0, 0.5], ["Se", "8d", 0.2891, 0.25, 0.125]], "relaxed_in": "r²SCAN", "starting_structure": "a calculated one from the Alexandria database"}, "values": {"paramagnet's_state_by_DMFT_on_the_frontier_bands_(insulator_semimetal_bad_metal_damped_metal_or_Fermi_liquid)": "insulator", "paramagnet's_gap_by_DMFT_on_the_frontier_bands_in_eV": 1.1, "gap_clear_of_the_other_bands_in_DMFT_on_the_frontier_bands": true, "mass_enhancement_by_DMFT_on_the_frontier_bands": null, "electronic_heat_capacity_coefficient_γ_by_DMFT_on_the_frontier_bands_per_formula_unit_in_mJ/(mol_K²)": null, "paramagnet's_lasting_local_moment_along_one_axis_by_DMFT_on_the_frontier_bands_in_μB": 4.8, "instantaneous_local_moment_along_one_axis_by_DMFT_on_the_frontier_bands_in_μB": 4.81}, "notes_on_the_results": {"notes": ["DMFT of the paramagnet at 600 K, by w2dynamics and TRIQS on Fe's d bands alone, which in Quantum ESPRESSO's r²SCAN (with PBEsol's pseudopotentials) without spin are 2.80 eV wide and hold 5 electrons in five orbitals on each Fe. The constrained RPA, by our DFT code, gives U = 2.1 and J = 0.32 eV. They aren't raised where all five orbitals count, so a like crystal in which fewer count is treated as more strongly correlated. Our DFT code gives the width as 2.92 eV, but the results rest on Quantum ESPRESSO's. Without spin, r²SCAN split the d orbitals of the high-spin salts Li₆MnCl₈, MnPS₃ and CoCl₂ about twice as far as PBEsol did. With five electrons that lowers the cost of moving one, and can give a false low spin.", "The paramagnet is an insulator, with a gap of 1.1 eV, where the bands have none. That counts these bands alone. In r²SCAN the nearest others lie 1.4 eV below the Fermi level and 1.9 eV above it, which is outside the gap if it opens evenly about that level.", "The number of electrons on each Fe fluctuates by ±0.44. Electrons in each orbital, lowest level first (x lies along a, and z at right angles to a and b): e (dx²−y²) 1.02; e (dz²) 1.01; t₂ (dxy) 0.99; t₂ (dxz and dyz) 0.99 × 2. The bands have 1.64, 1.64, 0.51 and 0.60.", "Its moment is 4.81 μB at any instant, as a root mean square along one axis, and 4.78 μB of that lasts rather than being screened. The states peak at roughly −1.9 and +0.8 eV from the middle of the gap. The gap is found from a self-energy that is continued from imaginary frequencies, so gaps that differ by under about 0.4 eV may differ only by noise."], "on_the_method": {"caveats": ["The paramagnet is an insulator, with a gap of 1.1 eV, where the bands have none. That counts these bands alone."]}}, "run_times": {"this_calculation": ["Quantum ESPRESSO, r²SCAN ground state and orbital-projected bands (8 atoms): 5.9 min on 16 vCPUs (AMD EPYC)."]}}